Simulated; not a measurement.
{"formula": "TiSnO4", "space_group": "Cm", "property": "point defect", "of": {"defect": "Ti vacancy", "site": ["Ti", "2a", 0, 0, 0]}, "method": {"name": "r²SCAN supercell at one k-point, searched from several starting structures in PBEsol, corrected for its size, and set against HSE06's band edges", "program": "VASP 6.6.1, with our DFT code for the band edges and the permittivity, our DFT code for the search for higher spins, and pydefect 0.10.1 for the correction", "known_error": "This sort of defect wasn't checked systematically, but donors' levels deeper than 0.1 eV were 0.4 eV from measured ones on average, and anion vacancies' 0.6 eV, and localised holes were up to 0.8 eV too deep; formation energies were 0.5 eV off for Schottky and Frenkel pairs, nearly all in halides, and a like calculation of neutral oxygen vacancies was 0.8 eV off."}, "notes": ["At a charge of −2 or above, the vacancy's holes can bond the anions around it in many ways. So further starting structures brought those anions together, or moved one towards the empty site. The most promising new structures, if any, were also relaxed in r²SCAN, and count where it finds them clearly lower. A still lower one isn't ruled out.", "The remaining notes are on the crystal's structure and ground state.", "The gap in r²SCAN is typically 20 to 30% too narrow, by our tests."], "caution": "Some of these results are doubtful; see the notes after them.", "structure": {"cell": {"a": 9.078, "b": 6.603, "c": 7.346, "beta": 112.33}, "sites": [["Ti", "2a", 0, 0, 0], ["Ti", "2a", 0.02, 0, 0.5073], ["Ti", "2a", 0.3414, 0, 0.8175], ["Sn", "2a", 0.343, 0, 0.317], ["Sn", "2a", 0.6761, 0, 0.1499], ["Sn", "2a", 0.6811, 0, 0.6532], ["O", "2a", 0.1153, 0, 0.7772], ["O", "2a", 0.2446, 0, 0.5303], ["O", "2a", 0.4383, 0, 0.1052], ["O", "2a", 0.5667, 0, 0.8463], ["O", "2a", 0.7909, 0, 0.4534], ["O", "2a", 0.9136, 0, 0.1893], ["O", "4b", 0.0144, 0.297, 0.4802], ["O", "4b", 0.1692, 0.1922, 0.1442], ["O", "4b", 0.351, 0.3019, 0.829]], "relaxed_in": "r²SCAN", "starting_structure": "a calculated one from the Materials Project"}, "values": {"host_band_gap_eV": 3.67, "stable_charges": null, "transition_levels": [{"charges": "+1/0", "above_valence_band_eV": 1.12, "below_conduction_band_eV": 2.55}, {"charges": "0/-1", "above_valence_band_eV": 1.21, "below_conduction_band_eV": 2.46}, {"charges": "-1/-2", "above_valence_band_eV": null, "below_conduction_band_eV": null}, {"charges": "-2/-3", "above_valence_band_eV": null, "below_conduction_band_eV": null}, {"charges": "-3/-4", "above_valence_band_eV": 1.44, "below_conduction_band_eV": 2.23, "kind": "hole localised at the defect"}], "formation_energy_with_fermi_level_at_valence_band_top_eV": {"+1": null, "0": null, "-1": null, "-2": null, "-3": 11.03, "-4": null}, "formation_energy_with_fermi_level_in_mid_gap_eV": null, "growth_for_these_energies": {"favours_the_defect": "most", "chemical_potentials_from_elements_at_0_K_eV": {"Ti": -7.78}, "in_equilibrium_with": ["the phases into which the crystal would decompose, in its place", "O₂ gas at 1000 K and 1 bar", "solid TiO₂ from the Materials Project"]}, "opposite_growth": {"chemical_potentials_from_elements_at_0_K_eV": {"Ti": -4.37}, "in_equilibrium_with": ["the phases into which the crystal would decompose, in its place", "elemental Sn", "solid SnO₂ from the Materials Project", "solid TiO₂ from the Materials Project"], "adds_to_formation_energy_eV": 3.41}, "unpaired_electrons": {"+1": null, "0": null, "-1": null, "-2": null, "-3": null, "-4": null}}, "ground_state": {"method": "r²SCAN", "program": "our DFT code", "energy_above_hull_meV_per_atom": 34, "magnetic_order": "none"}, "notes_on_the_results": {"notes": ["Charges from +2 to −4 were calculated, in a supercell of 90 atoms whose images lie 9.9 Å apart. There, at one mean-value k-point, away from Γ, VASP relaxed 51 defect structures with PBEsol, and then, with r²SCAN, the best at each charge that the defect held. A relaxation stops, often at its first step in the second functional, once it is predicted to gain under 4 meV more in the first or 8 meV in the second, and that gain is counted. One that runs out of steps may have up to 50 meV left. The size correction (after Kumagai and Oba) uses a static permittivity of 19 to 59 by axis. Of three sites it is on the one that is lowest at a charge of −4, by 0.29 and 0.47 eV in PBEsol. Its other charges were started only there, and on another site its levels may differ.", "Aligned by the mean electrostatic potential, HSE06's valence-band top lies 0.76 eV below r²SCAN's, and its conduction-band bottom 0.50 eV above r²SCAN's, whose gap is 2.41 eV with the supercell's settings. These values leave out spin–orbit coupling, which hardly changes the ground state's gap. Unless it is said below, a deep level stays put while those edges move, so its depth changes by that edge's shift.", "At the level (−3/−4) the hole is localised on a single O (one with 2 Sn neighbours). Its energy is taken from the orbital that it empties, in the distorted cell with that orbital filled, since r²SCAN would spread it out, and moves with the valence-band top from r²SCAN to HSE06.", "At a charge of −4, its 5 nearest O (at first 1.84 to 1.96 Å away) move about 0.15 Å outwards. At a charge of −1, with one unpaired electron and 60% of the atoms' spin on one O, one O atom nearby moves 1.2 Å, and then has 1 O at 1.35 Å. At a charge of 0, with two unpaired electrons and 91% of the atoms' spin on three O, one O atom nearby moves 1.5 Å, and then has 1 O at 1.29 Å. At a charge of +1, with one unpaired electron and 90% of the atoms' spin on three O, one O atom nearby moves 1.7 Å, into the empty site, and then has 2 O at 1.35 to 1.40 Å. At a charge of −3 the defect has the localised hole. 82% of its orbital is on one O. The O's 2 bonds to Sn, of 1.94 Å, lengthen by 0.10 Å.", "These energies put the crystal 34 meV per atom above its competing phases of other formulas, so it is taken as level with them, which narrows the chemical potentials' range or fixes them.", "Where a closed shell's last filled and first empty orbitals lay close in energy and were at least partly localised, our DFT code relaxed it in r²SCAN both without spin and as a triplet. For the charge of +2, where they lay 0.27 eV apart, the triplet was then relaxed in VASP too, and there it lies 0.09 eV lower than the closed shell, and so takes its place. So the spin at +2 is unsure in r²SCAN. No state with opposed spins and no net moment was sought.", "These further numbers aren't settled. A state at a charge of +2 isn't counted, since this method can't put a further, loosely held hole on the same footing as the trapped first one. If it is counted, then by r²SCAN's own states, at +2, +1, 0, −1, −2, −3 and −4, without the trapped one, (+2/+1) lies 0.44 eV above the valence-band top.", "The closed shell at a charge of −2 came out unstable beside a stable open one, from whose structure it wasn't started. So a lower form or spin of it may have been missed, and its energy and levels aren't settled. With the Fermi level at the valence-band top, Sn on Ti's site and a distant vacancy of Sn together cost 1.1 eV less, so there this vacancy may turn into such a pair. By this method a hole also traps itself in the perfect crystal, by 0.37 eV, so no more than the rest of its depth binds it to the defect.", "O₂ is taken as no richer than at 1000 K and 1 bar, and all else is at 0 K. With the Fermi level near enough to the conduction-band bottom its energy is below zero, so it would form until it had pushed the Fermi level back.", "The size correction reaches 1.6 eV, so the energy at a charge of −4 is less sure. The charge 0 is stable by only 0.05 eV, which is within this method's error, so it may not be stable at all. Each charge's spin was chosen at a k-point that splits degenerate levels, and in PBEsol unless another came close there or a triplet was run as above, so a higher one may be the true one. Only the nearest neighbours are listed, so longer bonds may be left out. In such a compound of Ti, HSE06's gap may be too wide as well as too narrow, and the levels' depths err with it. The edges' error also passes into the formation energies of charged states, and of those with a shallow or localised carrier.", "Separate calculations, on this crystal or similar ones, suggest that, at a charge of +2, +1, 0, −1, −2, −3 or −4, the vacancy may have a lower structure than this search found. So the values that this is estimated to change most aren't given, and others may be off by some tenths of an eV. The other values and notes are for the structures that were found, which may persist behind a barrier that wasn't calculated.", "The remaining notes are on the crystal's structure and ground state.", "Another structure of this formula, one from the Materials Project in space group Cmmm, lies 9 meV per atom below the crystal."]}, "run_times": {"this_property": ["Our DFT code, r²SCAN single point (18 atoms, 48 k-points): 13 s on 4 vCPUs (AMD EPYC).", "Our DFT code, HSE06 single point (18 atoms, 48 k-points): 56 s on 16 vCPUs (AMD EPYC).", "Our DFT code, r²SCAN single point with band energies (18 atoms, 100 k-points, bands at 4 k-points): 22 s on 4 vCPUs (AMD EPYC).", "Our DFT code, r²SCAN DFPT Γ-point phonons, permittivity and Born charges with their ground state (18 atoms, 75 k-points, further k-points of its own for the field's response): 65 s on 16 vCPUs (AMD EPYC).", "pydefect, finite-size charge corrections, 59 runs: 2 to 7 s each on 4 vCPUs, summing to 2.6 min.", "Our DFT code, r²SCAN relaxation of a supercell's atoms, to compare its spins, 2 runs (89 atoms, 1 k-point): 2.0 min (5 steps) and 6.7 min (spin-polarised, 7 steps) on 4 vCPUs (Intel Xeon).", "Its runs, timed or not, include those on the perfect crystal, and any on an element, but not those behind its hull of competing phases."]}}